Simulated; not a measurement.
{"formula": "LaAgTe2", "space_group": "P2_1/c", "property": "band gap under pressure", "method": {"name": "r²SCAN+rVV10, from cells of slightly less and more volume with the shape and atoms relaxed, at 0 K", "program": "dft", "known_error": "In our tests of r²SCAN on nine mostly stiff crystals without moments, the gap's dE/d ln V was on average 1.0 eV from the measured one and its dE/dP 7 meV per GPa, though a soft crystal's error per GPa can be many times that."}, "notes": ["The slopes leave out spin–orbit coupling, which can change them.", "The remaining notes are on the crystal's structure and ground state.", "r²SCAN+rVV10 puts Cu's and Ag's filled d levels too high, so such a compound's gap is typically 0.6 to 1.1 eV too narrow, and can close.", "With spin–orbit coupling a gap in r²SCAN+rVV10 is usually too narrow, so it needn't be nearer the real one than the gap without."], "values": {"gap_slope_with_pressure_meV_per_GPa": -45.5, "gap_slope_with_log_volume_eV": 2.05, "least_direct_gap_slope_with_log_volume_eV": 2.05, "hydrostatic_bulk_modulus_GPa": 45.0}, "structure": {"cell": {"a": 7.352, "b": 8.204, "c": 7.942, "beta": 96.54}, "sites": [["Ag", "4e", 0.066, 0.1635, 0.0402], ["La", "4e", 0.3036, 0.5429, 0.2008], ["Te", "4e", 0.1125, 0.6023, 0.7891], ["Te", "4e", 0.4302, 0.225, 0.9986]], "relaxed_in": "r²SCAN+rVV10", "starting_structure": "a calculated one from the Alexandria database"}, "ground_state": {"method": "r²SCAN+rVV10", "program": "dft", "energy_above_hull_meV_per_atom": 6, "band_gap_eV": 0.97, "band_gap_with_spin_orbit_eV": 0.79, "magnetic_order": "none"}, "notes_on_the_results": {"notes": ["With 2% less and more volume (steps of 0.02 in ln V), and the shape and atoms relaxed, the pressure changes by +0.92 and −0.88 GPa, which is a bulk modulus of 45.0 GPa. Each 1% of volume changes a by 0.63%, b by 0.20% and c by 0.20%, and the angles too.", "The r²SCAN+rVV10 gap changes by −39 meV when squeezed and by +43 meV when stretched, so dE/d ln V is 2.05 eV and dE/dP is −45.5 meV per GPa.", "The gap stays direct, so the least direct gap has nearly the same slope."]}, "run_times": {"this_property": ["r²SCAN+rVV10 relaxation in a fixed cell, 9 runs (16 atoms, 90 k-points): from 18 s to 73 s (both of those: 4 steps) on 16 vCPUs, summing to 4.9 min.", "r²SCAN+rVV10 single point with band energies, 3 runs (16 atoms): from 17 s (54 k-points, bands at 36 k-points) to 19 s (54 k-points, bands at 32 k-points) on 16 vCPUs (Intel Xeon), summing to 54 s.", "Together these used 93 vCPU-minutes."]}}